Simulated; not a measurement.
{"material": "amorphous Si₅₉Al₃₁Ca₁₀ oxide", "nominal_atomic_percent": {"Al": 11.29, "Ca": 3.64, "O": 63.57, "Si": 21.49}, "how_its_cells_were_made": "The learned potential PET-MAD-S 1.6 cooled 6 melts of about 101 atoms (starting temperature 3900 to 4400 K) at 85 to 97 K/ps, with its pressure corrected to DFT's, to 45% of their starting temperature, and then to 300 K in a few ps. VASP, in r²SCAN+rVV10 without spin, then relaxed each glass's atoms and volume at 0 K. Springs kept the hot anions from pairing. So fast a quench leaves more disorder than a real glass has, and the composition may really crystallise or unmix.", "cell": "Number 2 of 6. One cell's values scatter about the glass's.", "atoms_in_the_cell": {"Al": 12, "Ca": 3, "O": 65, "Si": 22}, "structure": {"method": "A learned potential's quench, last relaxed in r²SCAN+rVV10 by our DFT code.", "cubic_cell_side_angstrom": 11.439, "positions_angstrom": {"Al": [[1.53, 10.87, 7.19], [10.92, 9.32, 5.14], [5.72, 5.97, 8.25], [3.54, 5.77, 10.26], [9.96, 6.83, 7.8], [1.91, 9.27, 2.82], [7.56, 2.62, 2.64], [4.83, 1.65, 7.71], [0.26, 6.88, 3.71], [0.99, 0.08, 4.6], [3.06, 6.91, 1.97], [10.01, 3.96, 6.23]], "Ca": [[1.24, 6.34, 6.73], [4.74, 4.21, 1.4], [10.45, 10.92, 2.43]], "O": [[6.22, 1.54, 2.5], [5.04, 10.78, 1.75], [10.78, 1.63, 9.77], [7.22, 3.65, 3.99], [10.18, 3.56, 4.57], [7.23, 3.66, 1.22], [5.32, 8.85, 11.43], [1.03, 5.39, 4.23], [5.05, 9.17, 8.81], [1.03, 9.95, 1.39], [3.47, 8.65, 1.79], [0.52, 9.97, 3.78], [9.74, 4.52, 0.39], [0.32, 2.76, 2.55], [7.23, 8.13, 9.9], [8.27, 5.87, 2.11], [1.39, 8.54, 10.57], [3.52, 4.0, 10.69], [10.61, 2.74, 7.3], [1.9, 1.93, 10.44], [11.43, 6.39, 10.88], [2.47, 0.05, 5.71], [7.11, 8.56, 5.06], [4.33, 0.19, 8.33], [2.75, 2.71, 1.37], [8.03, 8.5, 2.55], [10.37, 7.29, 2.71], [9.2, 1.97, 2.64], [5.61, 4.45, 5.88], [9.41, 9.78, 4.33], [3.82, 2.76, 6.92], [9.07, 7.67, 0.34], [2.6, 3.23, 3.86], [6.76, 4.67, 8.61], [5.04, 6.74, 9.74], [0.08, 7.51, 8.4], [8.93, 7.79, 6.77], [4.17, 5.2, 7.95], [2.57, 9.66, 7.9], [7.1, 10.71, 3.47], [1.29, 0.76, 8.21], [4.76, 0.2, 4.26], [3.16, 10.38, 11.32], [7.67, 6.0, 5.22], [2.15, 6.33, 9.36], [10.94, 4.2, 9.47], [8.12, 3.79, 6.52], [9.17, 6.52, 9.3], [6.44, 2.14, 7.83], [0.96, 4.13, 0.17], [3.04, 5.02, 5.68], [7.46, 5.76, 11.1], [4.6, 10.02, 6.3], [6.34, 7.13, 7.17], [3.1, 9.55, 4.11], [1.94, 0.77, 3.18], [0.16, 10.55, 6.18], [3.63, 6.16, 0.54], [10.95, 0.98, 4.23], [8.65, 2.92, 9.02], [10.54, 5.48, 6.84], [0.12, 7.71, 5.25], [3.51, 5.55, 3.07], [1.59, 7.5, 2.74], [0.67, 11.04, 10.54]], "Si": [[7.13, 4.49, 5.31], [4.17, 4.3, 6.62], [5.77, 0.09, 3.0], [2.52, 4.82, 4.14], [11.08, 4.81, 10.95], [1.88, 2.29, 2.74], [2.25, 3.21, 11.31], [0.87, 7.23, 9.79], [10.26, 2.85, 8.85], [8.2, 4.89, 0.82], [8.97, 7.33, 1.95], [8.28, 7.04, 10.49], [0.82, 0.97, 9.69], [7.45, 3.37, 8.06], [7.9, 9.37, 3.92], [10.49, 2.38, 3.55], [1.57, 9.96, 11.31], [3.76, 10.63, 5.05], [4.13, 10.09, 7.87], [7.52, 7.39, 6.12], [4.27, 9.7, 0.85], [5.64, 8.27, 9.97]]}}, "density": {"method": "The volume that VASP's r²SCAN+rVV10 gave after the learned potential's quench.", "known_error": "It was 4% from the measured density (root mean square) in 45 oxide glasses and dense films.", "g_per_cm3": 2.33}, "thermal_conductivity": {"method": "Calculated by the harmonic theory of Allen and Feldman, in r²SCAN+rVV10 without spin, by our plane-wave PAW DFT code. That relaxed the cell's atoms again at its volume, to 0.003 eV/Å, and found its force constants by perturbation theory, at 500 eV and Γ. They were interpolated to 4×4×4 wavevectors, with the long-ranged forces of the Born charges. A mode's diffusivity sums its couplings to the others by the heat flux, and we gave that sum's delta function a Gaussian's standard deviation of 1.4 meV, which is four spacings of the lower half of the modes. The modes have Bose–Einstein statistics, and the structure is frozen at every temperature. Anharmonicity, the long free paths of sound waves, any electrons' heat and a film's interfaces are left out.", "known_error": "It usually reads low, and it failed its check on films. For about 55 bulk oxide glasses at room temperature, it gave a median 0.8 of the measured value, and 0.65 to 1.1 for eight in ten. About a quarter of those were measured as diffusivities, which we multiplied by our own heat capacities. For 19 oxide and nitride films the median was 0.8 too, but that range was 0.5 to 1.6, and it predicted the changes between one laboratory's films no better than assuming none. In–Zn and In–Ga–Zn oxides read 0.45 to 0.75, and no oxide of Hf or Zr could be checked. Other temperatures are nearly unchecked, and the cold values can be much lower still, as Si₃N₄'s was at 100 K.", "cautions": ["Some of these results are doubtful; see the notes after them."], "at_300_k_w_per_m_k": 0.852, "along_x_y_and_z_at_300_k_w_per_m_k": [0.821, 0.837, 0.899], "by_temperature_w_per_m_k": {"100 K": 0.412, "150 K": 0.58, "200 K": 0.7, "250 K": 0.787, "300 K": 0.852, "400 K": 0.942, "500 K": 0.997, "600 K": 1.03}, "notes_on_the_results": {"cautions": ["In this cell, some interpolated modes away from Γ are imaginary, and are left out."]}}, "dielectric_response": {"method": "Perturbation theory in r²SCAN+rVV10 by our DFT code, on a shifted 2×2×2 mesh, with the ions' part from the harmonic modes at Γ. One soft mode can dominate that part in a cell.", "known_error": "These weren't themselves checked against measurements. In 356 oxide cells both constants were a median 2% above those of a method in VASP, whose static constant erred by about 25% against measured oxides. That one was 1.6 to 1.8 times too high for five of nine films with much La or Zr, and only 0.4 to 0.6 of the four highest measured constants, those of Nb₂O₅, SrTa₂O₆, LaLuO₃ and a bismuth borate.", "electronic_dielectric_constant": 2.25, "static_dielectric_constant": 5.23, "mean_born_charges_e": {"Al": 2.6, "Ca": 2.31, "O": -1.65, "Si": 3.13}}, "run_times": ["r²SCAN+rVV10 relaxation, perturbation theory with a field and Allen–Feldman sums in our DFT code (102 atoms): 474 s on 16 vCPUs (AMD EPYC)."]}